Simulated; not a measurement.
{"series": "N atoms in place of O in amorphous In–Ga–Zn oxides with In:Ga = 1:1", "what_changes": "Zn's share of the cations, and the rate of cooling where the members' names differ in it", "about": "These values are gathered from the members' own records, and the series may have further members that aren't given here. A pair of members is compared in the methods that have both. The methods disagree on it if two put it in opposite orders, each by more than any stated margin, and it's otherwise too close to tell if one is within that margin. Signs are counted likewise. A percentage is null where the mean size is within the margin. Agreement between methods doesn't show that they're right.", "quantities": [{"quantity": "the mean over sites of the level (+1/−1) from the conduction edge, in eV", "methods_and_checks": ["Plane-wave PAW DFT in our DFT code, in periodic amorphous cells of about 72 metal atoms that a learned potential quenched and r²SCAN relaxed. r²SCAN found the structures, and the hybrids are single points there. DD-PBE0 has 1/ε∞ of exact exchange, and HISS is a double range-separated hybrid. Each site is an O that was chosen at random, apart from its cell's others. \"HSE06, relaxed\" is no single point, but has each structure converged again in HSE06. At each charge DFT relaxed starting structures about the site. Where a first round of those gave a form of the wanted sort, with an even number of electrons, a learned potential proposed more. The lowest form of that sort was taken, which needn't be the lowest in the cell. Where hops were searched, it then settled, step by step, into any lower minimum that it reaches with its charge kept, either over less than 0.2 eV or, if that minimum is no hop away, by a way no higher than its lowest hop. The film wasn't annealed about it. At −1 it's the ion N³⁻ at the chosen O's site, or within 2.5 Å of it. At 0 that N has one hole, and at +1 it's bonded to a neighbouring O, wherever the two then lie. A lone N with two holes, or one that is bonded to several O, wasn't searched. A single hole counts as trapped if two atoms have at least 0.45 of its spin in r²SCAN, by Hirshfeld's moments. r²SCAN tends to spread a hole, and to distort the film too little about it. It may find none where a hybrid would, and the hybrids' single points may bind one too weakly. That, or a missed form, would make the correlation energy U too low. A formation energy has the Fermi level at the same method's conduction edge, counts N from ½N₂ and O from ½O₂ at rest, and has Kumagai and Oba's correction for a charge's images. A level (q/q′) is the Fermi level at which those charges' lowest forms tie. Unless they say otherwise, levels are counted from the same method's conduction edge in the perfect cell, with its atoms at rest, so a positive one is in the band. The valence edge is that cell's highest filled level, and a level under it means that the holes would rather be in the band. Two charges' forms may lie at different places, and what is calculated from both then includes the energy of that move. A site that has no such form, as one that traps nothing, has no value. Two sites that lead to one form count once. The methods share their sites, so they can agree on a difference that is only the sites' scatter. At 30 sites of ten such defects in three compositions, r²SCAN's search was repeated with up to twice the starts and other random shakes. Of their 55 forms, 51 kept their energy within 0.05 eV. The other four differed by 0.3 to 0.5 eV (20 to 35% of r²SCAN's mean gap), two each way, so a search can miss a lower form. In cells four times as large, relaxed again in r²SCAN at the lower cutoff and with no new search, 55 formation energies moved by 0.13 eV, and 39 levels by 0.12 (root mean squares; both about 9% of that gap). Those of charged added O, of two holes and of two trapped electrons moved by up to 0.5. At the same structures, 16 r²SCAN levels differed in VASP by 0.04 eV, and 47 formation energies by 0.08 (root mean squares; 3 and 6% of that gap). From each method's conduction edge, 27 two-electron levels of added O, and of N, F or Cl in an O's place, lay on average 0.60 eV higher in r²SCAN than in the RPA with G₀W₀'s edge, and 0.42 higher in HSE06 (20 and 14% of G₀W₀'s gap). DD-PBE0's and HISS's differed from the RPA's by 2 and 4% of it (root mean squares). No energy or level of this defect in an amorphous film was compared with a measurement, so those and their trends with composition are unchecked. In crystals, the enthalpies of making Zn₃N₂, GaN and InN from their metals' oxides and N₂, with O₂ given off, were compared with measured ones, at 298 K and with r²SCAN's harmonic modes. HSE06's were 8% too low (0.39 eV for each N; a root mean square), which misses our bar of 0.2 eV, DD-PBE0's 8%, r²SCAN's 6% and HISS's 3%. HSE06's changes between metals were off by 22% of the measured changes, within our bar of 50%. In crystalline ZnO, the (0/−1) level's depth under the conduction edge was compared with a measured optical threshold. HSE06's was 45% too shallow (0.95 eV), which misses our bar of 0.3 eV, r²SCAN's 72%, DD-PBE0's 30% and HISS's 27%, though a threshold can overstate a level's depth. There HSE06 puts most of the neutral form's hole on N, as is observed. The level's change between oxides is unchecked. HSE06's gap of amorphous InGaZnO₄ is 21% under measured ones, and DD-PBE0's and HISS's are 8 to 9% over."], "members": [{"member": "In:Ga:Zn = 1:1:0, cooled at 10 K/ps", "note": "Over 16 of 16 sites, with a standard error of about 0.09.", "r²SCAN": -0.58, "HSE06": -0.73, "DD-PBE0": -1.13, "HISS": -1.12, "HSE06, relaxed": -0.77}, {"member": "In:Ga:Zn = 2:2:1, cooled at 10 K/ps", "note": "Over 14 of 16 sites, with a standard error of about 0.06.", "r²SCAN": -0.63, "HSE06": -0.81, "DD-PBE0": -1.22, "HISS": -1.21, "HSE06, relaxed": -0.84}, {"member": "In:Ga:Zn = 1:1:1, cooled at 10 K/ps", "note": "Over 31 of 32 sites, with a standard error of about 0.04.", "r²SCAN": -0.74, "HSE06": -0.93, "DD-PBE0": -1.34, "HISS": -1.34, "HSE06, relaxed": -0.96}, {"member": "In:Ga:Zn = 1:1:2, cooled at 30 K/ps", "note": "Over 16 of 16 sites, with a standard error of about 0.08.", "r²SCAN": -0.83, "HSE06": -1.04, "DD-PBE0": -1.47, "HISS": -1.47, "HSE06, relaxed": -1.07}, {"member": "In:Ga:Zn = 1:1:4, cooled at 10 K/ps", "note": "Over 12 of 12 sites, with a standard error of about 0.06.", "r²SCAN": -0.59, "HSE06": -0.79, "DD-PBE0": -1.18, "HISS": -1.17, "HSE06, relaxed": -0.81}], "agreement": {"margin": 0.13, "all methods": {"on_each_member's_sign": {"agree": 5, "disagree": 0}, "on_each_pair's_order": {"agree": 5, "disagree": 0, "too_close_to_tell": 5}}, "HSE06 against r²SCAN": {"on_each_member's_sign": {"agree": 5, "disagree": 0}, "on_each_pair's_order": {"agree": 5, "disagree": 0, "too_close_to_tell": 5}, "mean_difference": -0.186, "mean_absolute_difference_as_percent_of_the_mean_size": 27.6, "mean_absolute_difference_in_changes_between_members_as_percent_of_their_mean_size": null}, "DD-PBE0 against r²SCAN": {"on_each_member's_sign": {"agree": 5, "disagree": 0}, "on_each_pair's_order": {"agree": 5, "disagree": 0, "too_close_to_tell": 5}, "mean_difference": -0.594, "mean_absolute_difference_as_percent_of_the_mean_size": 88.1, "mean_absolute_difference_in_changes_between_members_as_percent_of_their_mean_size": null}, "HISS against r²SCAN": {"on_each_member's_sign": {"agree": 5, "disagree": 0}, "on_each_pair's_order": {"agree": 5, "disagree": 0, "too_close_to_tell": 5}, "mean_difference": -0.588, "mean_absolute_difference_as_percent_of_the_mean_size": 87.2, "mean_absolute_difference_in_changes_between_members_as_percent_of_their_mean_size": null}, "HSE06, relaxed against r²SCAN": {"on_each_member's_sign": {"agree": 5, "disagree": 0}, "on_each_pair's_order": {"agree": 5, "disagree": 0, "too_close_to_tell": 5}, "mean_difference": -0.216, "mean_absolute_difference_as_percent_of_the_mean_size": 32.0, "mean_absolute_difference_in_changes_between_members_as_percent_of_their_mean_size": null}}}, {"quantity": "the mean over sites of the level (+1/0) from the conduction edge, in eV", "methods_and_checks": ["Plane-wave PAW DFT in our DFT code, in periodic amorphous cells of about 72 metal atoms that a learned potential quenched and r²SCAN relaxed. r²SCAN found the structures, and the hybrids are single points there. DD-PBE0 has 1/ε∞ of exact exchange, and HISS is a double range-separated hybrid. Each site is an O that was chosen at random, apart from its cell's others. \"HSE06, relaxed\" is no single point, but has each structure converged again in HSE06. At each charge DFT relaxed starting structures about the site. Where a first round of those gave a form of the wanted sort, with an even number of electrons, a learned potential proposed more. The lowest form of that sort was taken, which needn't be the lowest in the cell. Where hops were searched, it then settled, step by step, into any lower minimum that it reaches with its charge kept, either over less than 0.2 eV or, if that minimum is no hop away, by a way no higher than its lowest hop. The film wasn't annealed about it. At −1 it's the ion N³⁻ at the chosen O's site, or within 2.5 Å of it. At 0 that N has one hole, and at +1 it's bonded to a neighbouring O, wherever the two then lie. A lone N with two holes, or one that is bonded to several O, wasn't searched. A single hole counts as trapped if two atoms have at least 0.45 of its spin in r²SCAN, by Hirshfeld's moments. r²SCAN tends to spread a hole, and to distort the film too little about it. It may find none where a hybrid would, and the hybrids' single points may bind one too weakly. That, or a missed form, would make the correlation energy U too low. A formation energy has the Fermi level at the same method's conduction edge, counts N from ½N₂ and O from ½O₂ at rest, and has Kumagai and Oba's correction for a charge's images. A level (q/q′) is the Fermi level at which those charges' lowest forms tie. Unless they say otherwise, levels are counted from the same method's conduction edge in the perfect cell, with its atoms at rest, so a positive one is in the band. The valence edge is that cell's highest filled level, and a level under it means that the holes would rather be in the band. Two charges' forms may lie at different places, and what is calculated from both then includes the energy of that move. A site that has no such form, as one that traps nothing, has no value. Two sites that lead to one form count once. The methods share their sites, so they can agree on a difference that is only the sites' scatter. At 30 sites of ten such defects in three compositions, r²SCAN's search was repeated with up to twice the starts and other random shakes. Of their 55 forms, 51 kept their energy within 0.05 eV. The other four differed by 0.3 to 0.5 eV (20 to 35% of r²SCAN's mean gap), two each way, so a search can miss a lower form. In cells four times as large, relaxed again in r²SCAN at the lower cutoff and with no new search, 55 formation energies moved by 0.13 eV, and 39 levels by 0.12 (root mean squares; both about 9% of that gap). Those of charged added O, of two holes and of two trapped electrons moved by up to 0.5. At the same structures, 16 r²SCAN levels differed in VASP by 0.04 eV, and 47 formation energies by 0.08 (root mean squares; 3 and 6% of that gap). From each method's conduction edge, 27 two-electron levels of added O, and of N, F or Cl in an O's place, lay on average 0.60 eV higher in r²SCAN than in the RPA with G₀W₀'s edge, and 0.42 higher in HSE06 (20 and 14% of G₀W₀'s gap). DD-PBE0's and HISS's differed from the RPA's by 2 and 4% of it (root mean squares). No energy or level of this defect in an amorphous film was compared with a measurement, so those and their trends with composition are unchecked. In crystals, the enthalpies of making Zn₃N₂, GaN and InN from their metals' oxides and N₂, with O₂ given off, were compared with measured ones, at 298 K and with r²SCAN's harmonic modes. HSE06's were 8% too low (0.39 eV for each N; a root mean square), which misses our bar of 0.2 eV, DD-PBE0's 8%, r²SCAN's 6% and HISS's 3%. HSE06's changes between metals were off by 22% of the measured changes, within our bar of 50%. In crystalline ZnO, the (0/−1) level's depth under the conduction edge was compared with a measured optical threshold. HSE06's was 45% too shallow (0.95 eV), which misses our bar of 0.3 eV, r²SCAN's 72%, DD-PBE0's 30% and HISS's 27%, though a threshold can overstate a level's depth. There HSE06 puts most of the neutral form's hole on N, as is observed. The level's change between oxides is unchecked. HSE06's gap of amorphous InGaZnO₄ is 21% under measured ones, and DD-PBE0's and HISS's are 8 to 9% over."], "members": [{"member": "In:Ga:Zn = 1:1:0, cooled at 10 K/ps", "note": "Over 16 of 16 sites, with a standard error of about 0.14.", "r²SCAN": -0.58, "HSE06": -0.61, "DD-PBE0": -1.04, "HISS": -1.16, "HSE06, relaxed": -0.65}, {"member": "In:Ga:Zn = 2:2:1, cooled at 10 K/ps", "note": "Over 14 of 16 sites, with a standard error of about 0.11.", "r²SCAN": -0.81, "HSE06": -0.89, "DD-PBE0": -1.34, "HISS": -1.48, "HSE06, relaxed": -0.92}, {"member": "In:Ga:Zn = 1:1:1, cooled at 10 K/ps", "note": "Over 31 of 32 sites, with a standard error of about 0.07.", "r²SCAN": -0.95, "HSE06": -1.0, "DD-PBE0": -1.43, "HISS": -1.54, "HSE06, relaxed": -1.03}, {"member": "In:Ga:Zn = 1:1:2, cooled at 30 K/ps", "note": "Over 15 of 16 sites, with a standard error of about 0.13.", "r²SCAN": -1.02, "HSE06": -1.07, "DD-PBE0": -1.52, "HISS": -1.62, "HSE06, relaxed": -1.1}, {"member": "In:Ga:Zn = 1:1:4, cooled at 10 K/ps", "note": "Over 12 of 12 sites, with a standard error of about 0.13.", "r²SCAN": -0.83, "HSE06": -0.88, "DD-PBE0": -1.29, "HISS": -1.42, "HSE06, relaxed": -0.9}], "agreement": {"margin": 0.2, "all methods": {"on_each_member's_sign": {"agree": 5, "disagree": 0}, "on_each_pair's_order": {"agree": 4, "disagree": 0, "too_close_to_tell": 6}}, "HSE06 against r²SCAN": {"on_each_member's_sign": {"agree": 5, "disagree": 0}, "on_each_pair's_order": {"agree": 4, "disagree": 0, "too_close_to_tell": 6}, "mean_difference": -0.052, "mean_absolute_difference_as_percent_of_the_mean_size": 6.2, "mean_absolute_difference_in_changes_between_members_as_percent_of_their_mean_size": 9.8}, "DD-PBE0 against r²SCAN": {"on_each_member's_sign": {"agree": 5, "disagree": 0}, "on_each_pair's_order": {"agree": 4, "disagree": 0, "too_close_to_tell": 6}, "mean_difference": -0.486, "mean_absolute_difference_as_percent_of_the_mean_size": 58.0, "mean_absolute_difference_in_changes_between_members_as_percent_of_their_mean_size": 17.6}, "HISS against r²SCAN": {"on_each_member's_sign": {"agree": 5, "disagree": 0}, "on_each_pair's_order": {"agree": 4, "disagree": 0, "too_close_to_tell": 6}, "mean_difference": -0.606, "mean_absolute_difference_as_percent_of_the_mean_size": 72.3, "mean_absolute_difference_in_changes_between_members_as_percent_of_their_mean_size": 18.6}, "HSE06, relaxed against r²SCAN": {"on_each_member's_sign": {"agree": 5, "disagree": 0}, "on_each_pair's_order": {"agree": 4, "disagree": 0, "too_close_to_tell": 6}, "mean_difference": -0.082, "mean_absolute_difference_as_percent_of_the_mean_size": 9.8, "mean_absolute_difference_in_changes_between_members_as_percent_of_their_mean_size": 8.8}}}, {"quantity": "the mean over sites of the level (0/−1) from the conduction edge, in eV", "methods_and_checks": ["Plane-wave PAW DFT in our DFT code, in periodic amorphous cells of about 72 metal atoms that a learned potential quenched and r²SCAN relaxed. r²SCAN found the structures, and the hybrids are single points there. DD-PBE0 has 1/ε∞ of exact exchange, and HISS is a double range-separated hybrid. Each site is an O that was chosen at random, apart from its cell's others. \"HSE06, relaxed\" is no single point, but has each structure converged again in HSE06. At each charge DFT relaxed starting structures about the site. Where a first round of those gave a form of the wanted sort, with an even number of electrons, a learned potential proposed more. The lowest form of that sort was taken, which needn't be the lowest in the cell. Where hops were searched, it then settled, step by step, into any lower minimum that it reaches with its charge kept, either over less than 0.2 eV or, if that minimum is no hop away, by a way no higher than its lowest hop. The film wasn't annealed about it. At −1 it's the ion N³⁻ at the chosen O's site, or within 2.5 Å of it. At 0 that N has one hole, and at +1 it's bonded to a neighbouring O, wherever the two then lie. A lone N with two holes, or one that is bonded to several O, wasn't searched. A single hole counts as trapped if two atoms have at least 0.45 of its spin in r²SCAN, by Hirshfeld's moments. r²SCAN tends to spread a hole, and to distort the film too little about it. It may find none where a hybrid would, and the hybrids' single points may bind one too weakly. That, or a missed form, would make the correlation energy U too low. A formation energy has the Fermi level at the same method's conduction edge, counts N from ½N₂ and O from ½O₂ at rest, and has Kumagai and Oba's correction for a charge's images. A level (q/q′) is the Fermi level at which those charges' lowest forms tie. Unless they say otherwise, levels are counted from the same method's conduction edge in the perfect cell, with its atoms at rest, so a positive one is in the band. The valence edge is that cell's highest filled level, and a level under it means that the holes would rather be in the band. Two charges' forms may lie at different places, and what is calculated from both then includes the energy of that move. A site that has no such form, as one that traps nothing, has no value. Two sites that lead to one form count once. The methods share their sites, so they can agree on a difference that is only the sites' scatter. At 30 sites of ten such defects in three compositions, r²SCAN's search was repeated with up to twice the starts and other random shakes. Of their 55 forms, 51 kept their energy within 0.05 eV. The other four differed by 0.3 to 0.5 eV (20 to 35% of r²SCAN's mean gap), two each way, so a search can miss a lower form. In cells four times as large, relaxed again in r²SCAN at the lower cutoff and with no new search, 55 formation energies moved by 0.13 eV, and 39 levels by 0.12 (root mean squares; both about 9% of that gap). Those of charged added O, of two holes and of two trapped electrons moved by up to 0.5. At the same structures, 16 r²SCAN levels differed in VASP by 0.04 eV, and 47 formation energies by 0.08 (root mean squares; 3 and 6% of that gap). From each method's conduction edge, 27 two-electron levels of added O, and of N, F or Cl in an O's place, lay on average 0.60 eV higher in r²SCAN than in the RPA with G₀W₀'s edge, and 0.42 higher in HSE06 (20 and 14% of G₀W₀'s gap). DD-PBE0's and HISS's differed from the RPA's by 2 and 4% of it (root mean squares). No energy or level of this defect in an amorphous film was compared with a measurement, so those and their trends with composition are unchecked. In crystals, the enthalpies of making Zn₃N₂, GaN and InN from their metals' oxides and N₂, with O₂ given off, were compared with measured ones, at 298 K and with r²SCAN's harmonic modes. HSE06's were 8% too low (0.39 eV for each N; a root mean square), which misses our bar of 0.2 eV, DD-PBE0's 8%, r²SCAN's 6% and HISS's 3%. HSE06's changes between metals were off by 22% of the measured changes, within our bar of 50%. In crystalline ZnO, the (0/−1) level's depth under the conduction edge was compared with a measured optical threshold. HSE06's was 45% too shallow (0.95 eV), which misses our bar of 0.3 eV, r²SCAN's 72%, DD-PBE0's 30% and HISS's 27%, though a threshold can overstate a level's depth. There HSE06 puts most of the neutral form's hole on N, as is observed. The level's change between oxides is unchecked. HSE06's gap of amorphous InGaZnO₄ is 21% under measured ones, and DD-PBE0's and HISS's are 8 to 9% over."], "members": [{"member": "In:Ga:Zn = 1:1:0, cooled at 10 K/ps", "note": "Over 16 of 16 sites, with a standard error of about 0.09.", "r²SCAN": -0.59, "HSE06": -0.85, "DD-PBE0": -1.22, "HISS": -1.08, "HSE06, relaxed": -0.89}, {"member": "In:Ga:Zn = 2:2:1, cooled at 10 K/ps", "note": "Over 14 of 16 sites, with a standard error of about 0.09.", "r²SCAN": -0.47, "HSE06": -0.77, "DD-PBE0": -1.15, "HISS": -1.01, "HSE06, relaxed": -0.81}, {"member": "In:Ga:Zn = 1:1:1, cooled at 10 K/ps", "note": "Over 32 of 32 sites, with a standard error of about 0.06.", "r²SCAN": -0.51, "HSE06": -0.84, "DD-PBE0": -1.23, "HISS": -1.12, "HSE06, relaxed": -0.87}, {"member": "In:Ga:Zn = 1:1:2, cooled at 30 K/ps", "note": "Over 15 of 16 sites, with a standard error of about 0.08.", "r²SCAN": -0.65, "HSE06": -1.03, "DD-PBE0": -1.44, "HISS": -1.33, "HSE06, relaxed": -1.06}, {"member": "In:Ga:Zn = 1:1:4, cooled at 10 K/ps", "note": "Over 12 of 12 sites, with a standard error of about 0.09.", "r²SCAN": -0.34, "HSE06": -0.69, "DD-PBE0": -1.06, "HISS": -0.93, "HSE06, relaxed": -0.72}], "agreement": {"margin": 0.13, "all methods": {"on_each_member's_sign": {"agree": 5, "disagree": 0}, "on_each_pair's_order": {"agree": 5, "disagree": 0, "too_close_to_tell": 5}}, "HSE06 against r²SCAN": {"on_each_member's_sign": {"agree": 5, "disagree": 0}, "on_each_pair's_order": {"agree": 5, "disagree": 0, "too_close_to_tell": 5}, "mean_difference": -0.324, "mean_absolute_difference_as_percent_of_the_mean_size": 63.3, "mean_absolute_difference_in_changes_between_members_as_percent_of_their_mean_size": 39.2}, "DD-PBE0 against r²SCAN": {"on_each_member's_sign": {"agree": 5, "disagree": 0}, "on_each_pair's_order": {"agree": 5, "disagree": 0, "too_close_to_tell": 5}, "mean_difference": -0.708, "mean_absolute_difference_as_percent_of_the_mean_size": 138.3, "mean_absolute_difference_in_changes_between_members_as_percent_of_their_mean_size": 48.6}, "HISS against r²SCAN": {"on_each_member's_sign": {"agree": 5, "disagree": 0}, "on_each_pair's_order": {"agree": 5, "disagree": 0, "too_close_to_tell": 5}, "mean_difference": -0.582, "mean_absolute_difference_as_percent_of_the_mean_size": 113.7, "mean_absolute_difference_in_changes_between_members_as_percent_of_their_mean_size": 60.8}, "HSE06, relaxed against r²SCAN": {"on_each_member's_sign": {"agree": 5, "disagree": 0}, "on_each_pair's_order": {"agree": 5, "disagree": 0, "too_close_to_tell": 5}, "mean_difference": -0.358, "mean_absolute_difference_as_percent_of_the_mean_size": 69.9, "mean_absolute_difference_in_changes_between_members_as_percent_of_their_mean_size": 35.1}}}, {"quantity": "the mean over sites of the level (+1/−1) over the valence edge, in eV", "methods_and_checks": ["Plane-wave PAW DFT in our DFT code, in periodic amorphous cells of about 72 metal atoms that a learned potential quenched and r²SCAN relaxed. r²SCAN found the structures, and the hybrids are single points there. DD-PBE0 has 1/ε∞ of exact exchange, and HISS is a double range-separated hybrid. Each site is an O that was chosen at random, apart from its cell's others. \"HSE06, relaxed\" is no single point, but has each structure converged again in HSE06. At each charge DFT relaxed starting structures about the site. Where a first round of those gave a form of the wanted sort, with an even number of electrons, a learned potential proposed more. The lowest form of that sort was taken, which needn't be the lowest in the cell. Where hops were searched, it then settled, step by step, into any lower minimum that it reaches with its charge kept, either over less than 0.2 eV or, if that minimum is no hop away, by a way no higher than its lowest hop. The film wasn't annealed about it. At −1 it's the ion N³⁻ at the chosen O's site, or within 2.5 Å of it. At 0 that N has one hole, and at +1 it's bonded to a neighbouring O, wherever the two then lie. A lone N with two holes, or one that is bonded to several O, wasn't searched. A single hole counts as trapped if two atoms have at least 0.45 of its spin in r²SCAN, by Hirshfeld's moments. r²SCAN tends to spread a hole, and to distort the film too little about it. It may find none where a hybrid would, and the hybrids' single points may bind one too weakly. That, or a missed form, would make the correlation energy U too low. A formation energy has the Fermi level at the same method's conduction edge, counts N from ½N₂ and O from ½O₂ at rest, and has Kumagai and Oba's correction for a charge's images. A level (q/q′) is the Fermi level at which those charges' lowest forms tie. Unless they say otherwise, levels are counted from the same method's conduction edge in the perfect cell, with its atoms at rest, so a positive one is in the band. The valence edge is that cell's highest filled level, and a level under it means that the holes would rather be in the band. Two charges' forms may lie at different places, and what is calculated from both then includes the energy of that move. A site that has no such form, as one that traps nothing, has no value. Two sites that lead to one form count once. The methods share their sites, so they can agree on a difference that is only the sites' scatter. At 30 sites of ten such defects in three compositions, r²SCAN's search was repeated with up to twice the starts and other random shakes. Of their 55 forms, 51 kept their energy within 0.05 eV. The other four differed by 0.3 to 0.5 eV (20 to 35% of r²SCAN's mean gap), two each way, so a search can miss a lower form. In cells four times as large, relaxed again in r²SCAN at the lower cutoff and with no new search, 55 formation energies moved by 0.13 eV, and 39 levels by 0.12 (root mean squares; both about 9% of that gap). Those of charged added O, of two holes and of two trapped electrons moved by up to 0.5. At the same structures, 16 r²SCAN levels differed in VASP by 0.04 eV, and 47 formation energies by 0.08 (root mean squares; 3 and 6% of that gap). From each method's conduction edge, 27 two-electron levels of added O, and of N, F or Cl in an O's place, lay on average 0.60 eV higher in r²SCAN than in the RPA with G₀W₀'s edge, and 0.42 higher in HSE06 (20 and 14% of G₀W₀'s gap). DD-PBE0's and HISS's differed from the RPA's by 2 and 4% of it (root mean squares). No energy or level of this defect in an amorphous film was compared with a measurement, so those and their trends with composition are unchecked. In crystals, the enthalpies of making Zn₃N₂, GaN and InN from their metals' oxides and N₂, with O₂ given off, were compared with measured ones, at 298 K and with r²SCAN's harmonic modes. HSE06's were 8% too low (0.39 eV for each N; a root mean square), which misses our bar of 0.2 eV, DD-PBE0's 8%, r²SCAN's 6% and HISS's 3%. HSE06's changes between metals were off by 22% of the measured changes, within our bar of 50%. In crystalline ZnO, the (0/−1) level's depth under the conduction edge was compared with a measured optical threshold. HSE06's was 45% too shallow (0.95 eV), which misses our bar of 0.3 eV, r²SCAN's 72%, DD-PBE0's 30% and HISS's 27%, though a threshold can overstate a level's depth. There HSE06 puts most of the neutral form's hole on N, as is observed. The level's change between oxides is unchecked. HSE06's gap of amorphous InGaZnO₄ is 21% under measured ones, and DD-PBE0's and HISS's are 8 to 9% over."], "members": [{"member": "In:Ga:Zn = 1:1:0, cooled at 10 K/ps", "note": "Over 16 of 16 sites, with a standard error of about 0.09.", "r²SCAN": 1.03, "HSE06": 1.92, "DD-PBE0": 2.46, "HISS": 2.51, "HSE06, relaxed": 1.94}, {"member": "In:Ga:Zn = 2:2:1, cooled at 10 K/ps", "note": "Over 14 of 16 sites, with a standard error of about 0.06.", "r²SCAN": 0.74, "HSE06": 1.69, "DD-PBE0": 2.24, "HISS": 2.21, "HSE06, relaxed": 1.7}, {"member": "In:Ga:Zn = 1:1:1, cooled at 10 K/ps", "note": "Over 31 of 32 sites, with a standard error of about 0.04.", "r²SCAN": 0.63, "HSE06": 1.56, "DD-PBE0": 2.09, "HISS": 2.05, "HSE06, relaxed": 1.58}, {"member": "In:Ga:Zn = 1:1:2, cooled at 30 K/ps", "note": "Over 16 of 16 sites, with a standard error of about 0.08.", "r²SCAN": 0.53, "HSE06": 1.45, "DD-PBE0": 2.01, "HISS": 1.93, "HSE06, relaxed": 1.48}, {"member": "In:Ga:Zn = 1:1:4, cooled at 10 K/ps", "note": "Over 12 of 12 sites, with a standard error of about 0.06.", "r²SCAN": 0.61, "HSE06": 1.58, "DD-PBE0": 2.1, "HISS": 2.08, "HSE06, relaxed": 1.6}], "agreement": {"margin": 0.13, "all methods": {"on_each_member's_sign": {"agree": 5, "disagree": 0}, "on_each_pair's_order": {"agree": 5, "disagree": 0, "too_close_to_tell": 5}}, "HSE06 against r²SCAN": {"on_each_member's_sign": {"agree": 5, "disagree": 0}, "on_each_pair's_order": {"agree": 5, "disagree": 0, "too_close_to_tell": 5}, "mean_difference": 0.932, "mean_absolute_difference_as_percent_of_the_mean_size": 131.6, "mean_absolute_difference_in_changes_between_members_as_percent_of_their_mean_size": 16.8}, "DD-PBE0 against r²SCAN": {"on_each_member's_sign": {"agree": 5, "disagree": 0}, "on_each_pair's_order": {"agree": 5, "disagree": 0, "too_close_to_tell": 5}, "mean_difference": 1.47, "mean_absolute_difference_as_percent_of_the_mean_size": 207.9, "mean_absolute_difference_in_changes_between_members_as_percent_of_their_mean_size": 15.0}, "HISS against r²SCAN": {"on_each_member's_sign": {"agree": 5, "disagree": 0}, "on_each_pair's_order": {"agree": 5, "disagree": 0, "too_close_to_tell": 5}, "mean_difference": 1.45, "mean_absolute_difference_as_percent_of_the_mean_size": 204.5, "mean_absolute_difference_in_changes_between_members_as_percent_of_their_mean_size": 18.6}, "HSE06, relaxed against r²SCAN": {"on_each_member's_sign": {"agree": 5, "disagree": 0}, "on_each_pair's_order": {"agree": 5, "disagree": 0, "too_close_to_tell": 5}, "mean_difference": 0.952, "mean_absolute_difference_as_percent_of_the_mean_size": 134.5, "mean_absolute_difference_in_changes_between_members_as_percent_of_their_mean_size": 15.0}}}, {"quantity": "the mean over sites of the level (+1/0) over the valence edge, in eV", "methods_and_checks": ["Plane-wave PAW DFT in our DFT code, in periodic amorphous cells of about 72 metal atoms that a learned potential quenched and r²SCAN relaxed. r²SCAN found the structures, and the hybrids are single points there. DD-PBE0 has 1/ε∞ of exact exchange, and HISS is a double range-separated hybrid. Each site is an O that was chosen at random, apart from its cell's others. \"HSE06, relaxed\" is no single point, but has each structure converged again in HSE06. At each charge DFT relaxed starting structures about the site. Where a first round of those gave a form of the wanted sort, with an even number of electrons, a learned potential proposed more. The lowest form of that sort was taken, which needn't be the lowest in the cell. Where hops were searched, it then settled, step by step, into any lower minimum that it reaches with its charge kept, either over less than 0.2 eV or, if that minimum is no hop away, by a way no higher than its lowest hop. The film wasn't annealed about it. At −1 it's the ion N³⁻ at the chosen O's site, or within 2.5 Å of it. At 0 that N has one hole, and at +1 it's bonded to a neighbouring O, wherever the two then lie. A lone N with two holes, or one that is bonded to several O, wasn't searched. A single hole counts as trapped if two atoms have at least 0.45 of its spin in r²SCAN, by Hirshfeld's moments. r²SCAN tends to spread a hole, and to distort the film too little about it. It may find none where a hybrid would, and the hybrids' single points may bind one too weakly. That, or a missed form, would make the correlation energy U too low. A formation energy has the Fermi level at the same method's conduction edge, counts N from ½N₂ and O from ½O₂ at rest, and has Kumagai and Oba's correction for a charge's images. A level (q/q′) is the Fermi level at which those charges' lowest forms tie. Unless they say otherwise, levels are counted from the same method's conduction edge in the perfect cell, with its atoms at rest, so a positive one is in the band. The valence edge is that cell's highest filled level, and a level under it means that the holes would rather be in the band. Two charges' forms may lie at different places, and what is calculated from both then includes the energy of that move. A site that has no such form, as one that traps nothing, has no value. Two sites that lead to one form count once. The methods share their sites, so they can agree on a difference that is only the sites' scatter. At 30 sites of ten such defects in three compositions, r²SCAN's search was repeated with up to twice the starts and other random shakes. Of their 55 forms, 51 kept their energy within 0.05 eV. The other four differed by 0.3 to 0.5 eV (20 to 35% of r²SCAN's mean gap), two each way, so a search can miss a lower form. In cells four times as large, relaxed again in r²SCAN at the lower cutoff and with no new search, 55 formation energies moved by 0.13 eV, and 39 levels by 0.12 (root mean squares; both about 9% of that gap). Those of charged added O, of two holes and of two trapped electrons moved by up to 0.5. At the same structures, 16 r²SCAN levels differed in VASP by 0.04 eV, and 47 formation energies by 0.08 (root mean squares; 3 and 6% of that gap). From each method's conduction edge, 27 two-electron levels of added O, and of N, F or Cl in an O's place, lay on average 0.60 eV higher in r²SCAN than in the RPA with G₀W₀'s edge, and 0.42 higher in HSE06 (20 and 14% of G₀W₀'s gap). DD-PBE0's and HISS's differed from the RPA's by 2 and 4% of it (root mean squares). No energy or level of this defect in an amorphous film was compared with a measurement, so those and their trends with composition are unchecked. In crystals, the enthalpies of making Zn₃N₂, GaN and InN from their metals' oxides and N₂, with O₂ given off, were compared with measured ones, at 298 K and with r²SCAN's harmonic modes. HSE06's were 8% too low (0.39 eV for each N; a root mean square), which misses our bar of 0.2 eV, DD-PBE0's 8%, r²SCAN's 6% and HISS's 3%. HSE06's changes between metals were off by 22% of the measured changes, within our bar of 50%. In crystalline ZnO, the (0/−1) level's depth under the conduction edge was compared with a measured optical threshold. HSE06's was 45% too shallow (0.95 eV), which misses our bar of 0.3 eV, r²SCAN's 72%, DD-PBE0's 30% and HISS's 27%, though a threshold can overstate a level's depth. There HSE06 puts most of the neutral form's hole on N, as is observed. The level's change between oxides is unchecked. HSE06's gap of amorphous InGaZnO₄ is 21% under measured ones, and DD-PBE0's and HISS's are 8 to 9% over."], "members": [{"member": "In:Ga:Zn = 1:1:0, cooled at 10 K/ps", "note": "Over 16 of 16 sites, with a standard error of about 0.15.", "r²SCAN": 1.03, "HSE06": 2.04, "DD-PBE0": 2.56, "HISS": 2.47, "HSE06, relaxed": 2.07}, {"member": "In:Ga:Zn = 2:2:1, cooled at 10 K/ps", "note": "Over 14 of 16 sites, with a standard error of about 0.10.", "r²SCAN": 0.57, "HSE06": 1.62, "DD-PBE0": 2.14, "HISS": 1.95, "HSE06, relaxed": 1.64}, {"member": "In:Ga:Zn = 1:1:1, cooled at 10 K/ps", "note": "Over 31 of 32 sites, with a standard error of about 0.08.", "r²SCAN": 0.42, "HSE06": 1.49, "DD-PBE0": 2.0, "HISS": 1.85, "HSE06, relaxed": 1.51}, {"member": "In:Ga:Zn = 1:1:2, cooled at 30 K/ps", "note": "Over 15 of 16 sites, with a standard error of about 0.13.", "r²SCAN": 0.34, "HSE06": 1.43, "DD-PBE0": 1.97, "HISS": 1.78, "HSE06, relaxed": 1.45}, {"member": "In:Ga:Zn = 1:1:4, cooled at 10 K/ps", "note": "Over 12 of 12 sites, with a standard error of about 0.12.", "r²SCAN": 0.36, "HSE06": 1.49, "DD-PBE0": 1.98, "HISS": 1.84, "HSE06, relaxed": 1.52}], "agreement": {"margin": 0.21, "all methods": {"on_each_member's_sign": {"agree": 5, "disagree": 0}, "on_each_pair's_order": {"agree": 4, "disagree": 0, "too_close_to_tell": 6}}, "HSE06 against r²SCAN": {"on_each_member's_sign": {"agree": 5, "disagree": 0}, "on_each_pair's_order": {"agree": 4, "disagree": 0, "too_close_to_tell": 6}, "mean_difference": 1.07, "mean_absolute_difference_as_percent_of_the_mean_size": 196.7, "mean_absolute_difference_in_changes_between_members_as_percent_of_their_mean_size": 17.6}, "DD-PBE0 against r²SCAN": {"on_each_member's_sign": {"agree": 5, "disagree": 0}, "on_each_pair's_order": {"agree": 4, "disagree": 0, "too_close_to_tell": 6}, "mean_difference": 1.59, "mean_absolute_difference_as_percent_of_the_mean_size": 291.5, "mean_absolute_difference_in_changes_between_members_as_percent_of_their_mean_size": 15.7}, "HISS against r²SCAN": {"on_each_member's_sign": {"agree": 5, "disagree": 0}, "on_each_pair's_order": {"agree": 4, "disagree": 0, "too_close_to_tell": 6}, "mean_difference": 1.43, "mean_absolute_difference_as_percent_of_the_mean_size": 263.6, "mean_absolute_difference_in_changes_between_members_as_percent_of_their_mean_size": 13.2}, "HSE06, relaxed against r²SCAN": {"on_each_member's_sign": {"agree": 5, "disagree": 0}, "on_each_pair's_order": {"agree": 4, "disagree": 0, "too_close_to_tell": 6}, "mean_difference": 1.09, "mean_absolute_difference_as_percent_of_the_mean_size": 201.1, "mean_absolute_difference_in_changes_between_members_as_percent_of_their_mean_size": 17.6}}}, {"quantity": "the mean over sites of the level (0/−1) over the valence edge, in eV", "methods_and_checks": ["Plane-wave PAW DFT in our DFT code, in periodic amorphous cells of about 72 metal atoms that a learned potential quenched and r²SCAN relaxed. r²SCAN found the structures, and the hybrids are single points there. DD-PBE0 has 1/ε∞ of exact exchange, and HISS is a double range-separated hybrid. Each site is an O that was chosen at random, apart from its cell's others. \"HSE06, relaxed\" is no single point, but has each structure converged again in HSE06. At each charge DFT relaxed starting structures about the site. Where a first round of those gave a form of the wanted sort, with an even number of electrons, a learned potential proposed more. The lowest form of that sort was taken, which needn't be the lowest in the cell. Where hops were searched, it then settled, step by step, into any lower minimum that it reaches with its charge kept, either over less than 0.2 eV or, if that minimum is no hop away, by a way no higher than its lowest hop. The film wasn't annealed about it. At −1 it's the ion N³⁻ at the chosen O's site, or within 2.5 Å of it. At 0 that N has one hole, and at +1 it's bonded to a neighbouring O, wherever the two then lie. A lone N with two holes, or one that is bonded to several O, wasn't searched. A single hole counts as trapped if two atoms have at least 0.45 of its spin in r²SCAN, by Hirshfeld's moments. r²SCAN tends to spread a hole, and to distort the film too little about it. It may find none where a hybrid would, and the hybrids' single points may bind one too weakly. That, or a missed form, would make the correlation energy U too low. A formation energy has the Fermi level at the same method's conduction edge, counts N from ½N₂ and O from ½O₂ at rest, and has Kumagai and Oba's correction for a charge's images. A level (q/q′) is the Fermi level at which those charges' lowest forms tie. Unless they say otherwise, levels are counted from the same method's conduction edge in the perfect cell, with its atoms at rest, so a positive one is in the band. The valence edge is that cell's highest filled level, and a level under it means that the holes would rather be in the band. Two charges' forms may lie at different places, and what is calculated from both then includes the energy of that move. A site that has no such form, as one that traps nothing, has no value. Two sites that lead to one form count once. The methods share their sites, so they can agree on a difference that is only the sites' scatter. At 30 sites of ten such defects in three compositions, r²SCAN's search was repeated with up to twice the starts and other random shakes. Of their 55 forms, 51 kept their energy within 0.05 eV. The other four differed by 0.3 to 0.5 eV (20 to 35% of r²SCAN's mean gap), two each way, so a search can miss a lower form. In cells four times as large, relaxed again in r²SCAN at the lower cutoff and with no new search, 55 formation energies moved by 0.13 eV, and 39 levels by 0.12 (root mean squares; both about 9% of that gap). Those of charged added O, of two holes and of two trapped electrons moved by up to 0.5. At the same structures, 16 r²SCAN levels differed in VASP by 0.04 eV, and 47 formation energies by 0.08 (root mean squares; 3 and 6% of that gap). From each method's conduction edge, 27 two-electron levels of added O, and of N, F or Cl in an O's place, lay on average 0.60 eV higher in r²SCAN than in the RPA with G₀W₀'s edge, and 0.42 higher in HSE06 (20 and 14% of G₀W₀'s gap). DD-PBE0's and HISS's differed from the RPA's by 2 and 4% of it (root mean squares). No energy or level of this defect in an amorphous film was compared with a measurement, so those and their trends with composition are unchecked. In crystals, the enthalpies of making Zn₃N₂, GaN and InN from their metals' oxides and N₂, with O₂ given off, were compared with measured ones, at 298 K and with r²SCAN's harmonic modes. HSE06's were 8% too low (0.39 eV for each N; a root mean square), which misses our bar of 0.2 eV, DD-PBE0's 8%, r²SCAN's 6% and HISS's 3%. HSE06's changes between metals were off by 22% of the measured changes, within our bar of 50%. In crystalline ZnO, the (0/−1) level's depth under the conduction edge was compared with a measured optical threshold. HSE06's was 45% too shallow (0.95 eV), which misses our bar of 0.3 eV, r²SCAN's 72%, DD-PBE0's 30% and HISS's 27%, though a threshold can overstate a level's depth. There HSE06 puts most of the neutral form's hole on N, as is observed. The level's change between oxides is unchecked. HSE06's gap of amorphous InGaZnO₄ is 21% under measured ones, and DD-PBE0's and HISS's are 8 to 9% over."], "members": [{"member": "In:Ga:Zn = 1:1:0, cooled at 10 K/ps", "note": "Over 16 of 16 sites, with a standard error of about 0.08.", "r²SCAN": 1.02, "HSE06": 1.8, "DD-PBE0": 2.37, "HISS": 2.55, "HSE06, relaxed": 1.82}, {"member": "In:Ga:Zn = 2:2:1, cooled at 10 K/ps", "note": "Over 14 of 16 sites, with a standard error of about 0.10.", "r²SCAN": 0.91, "HSE06": 1.73, "DD-PBE0": 2.32, "HISS": 2.42, "HSE06, relaxed": 1.74}, {"member": "In:Ga:Zn = 1:1:1, cooled at 10 K/ps", "note": "Over 32 of 32 sites, with a standard error of about 0.06.", "r²SCAN": 0.86, "HSE06": 1.65, "DD-PBE0": 2.21, "HISS": 2.28, "HSE06, relaxed": 1.67}, {"member": "In:Ga:Zn = 1:1:2, cooled at 30 K/ps", "note": "Over 15 of 16 sites, with a standard error of about 0.08.", "r²SCAN": 0.7, "HSE06": 1.46, "DD-PBE0": 2.04, "HISS": 2.08, "HSE06, relaxed": 1.49}, {"member": "In:Ga:Zn = 1:1:4, cooled at 10 K/ps", "note": "Over 12 of 12 sites, with a standard error of about 0.10.", "r²SCAN": 0.85, "HSE06": 1.67, "DD-PBE0": 2.21, "HISS": 2.33, "HSE06, relaxed": 1.69}], "agreement": {"margin": 0.14, "all methods": {"on_each_member's_sign": {"agree": 5, "disagree": 0}, "on_each_pair's_order": {"agree": 5, "disagree": 0, "too_close_to_tell": 5}}, "HSE06 against r²SCAN": {"on_each_member's_sign": {"agree": 5, "disagree": 0}, "on_each_pair's_order": {"agree": 5, "disagree": 0, "too_close_to_tell": 5}, "mean_difference": 0.794, "mean_absolute_difference_as_percent_of_the_mean_size": 91.5, "mean_absolute_difference_in_changes_between_members_as_percent_of_their_mean_size": 22.9}, "DD-PBE0 against r²SCAN": {"on_each_member's_sign": {"agree": 5, "disagree": 0}, "on_each_pair's_order": {"agree": 6, "disagree": 0, "too_close_to_tell": 4}, "mean_difference": 1.36, "mean_absolute_difference_as_percent_of_the_mean_size": 156.9, "mean_absolute_difference_in_changes_between_members_as_percent_of_their_mean_size": 21.4}, "HISS against r²SCAN": {"on_each_member's_sign": {"agree": 5, "disagree": 0}, "on_each_pair's_order": {"agree": 6, "disagree": 0, "too_close_to_tell": 4}, "mean_difference": 1.46, "mean_absolute_difference_as_percent_of_the_mean_size": 168.7, "mean_absolute_difference_in_changes_between_members_as_percent_of_their_mean_size": 55.7}, "HSE06, relaxed against r²SCAN": {"on_each_member's_sign": {"agree": 5, "disagree": 0}, "on_each_pair's_order": {"agree": 5, "disagree": 0, "too_close_to_tell": 5}, "mean_difference": 0.814, "mean_absolute_difference_as_percent_of_the_mean_size": 93.8, "mean_absolute_difference_in_changes_between_members_as_percent_of_their_mean_size": 18.6}}}, {"quantity": "the mean over sites of the correlation energy U, which is the second electron's level less the first's, in eV", "methods_and_checks": ["Plane-wave PAW DFT in our DFT code, in periodic amorphous cells of about 72 metal atoms that a learned potential quenched and r²SCAN relaxed. r²SCAN found the structures, and the hybrids are single points there. DD-PBE0 has 1/ε∞ of exact exchange, and HISS is a double range-separated hybrid. Each site is an O that was chosen at random, apart from its cell's others. \"HSE06, relaxed\" is no single point, but has each structure converged again in HSE06. At each charge DFT relaxed starting structures about the site. Where a first round of those gave a form of the wanted sort, with an even number of electrons, a learned potential proposed more. The lowest form of that sort was taken, which needn't be the lowest in the cell. Where hops were searched, it then settled, step by step, into any lower minimum that it reaches with its charge kept, either over less than 0.2 eV or, if that minimum is no hop away, by a way no higher than its lowest hop. The film wasn't annealed about it. At −1 it's the ion N³⁻ at the chosen O's site, or within 2.5 Å of it. At 0 that N has one hole, and at +1 it's bonded to a neighbouring O, wherever the two then lie. A lone N with two holes, or one that is bonded to several O, wasn't searched. A single hole counts as trapped if two atoms have at least 0.45 of its spin in r²SCAN, by Hirshfeld's moments. r²SCAN tends to spread a hole, and to distort the film too little about it. It may find none where a hybrid would, and the hybrids' single points may bind one too weakly. That, or a missed form, would make the correlation energy U too low. A formation energy has the Fermi level at the same method's conduction edge, counts N from ½N₂ and O from ½O₂ at rest, and has Kumagai and Oba's correction for a charge's images. A level (q/q′) is the Fermi level at which those charges' lowest forms tie. Unless they say otherwise, levels are counted from the same method's conduction edge in the perfect cell, with its atoms at rest, so a positive one is in the band. The valence edge is that cell's highest filled level, and a level under it means that the holes would rather be in the band. Two charges' forms may lie at different places, and what is calculated from both then includes the energy of that move. A site that has no such form, as one that traps nothing, has no value. Two sites that lead to one form count once. The methods share their sites, so they can agree on a difference that is only the sites' scatter. At 30 sites of ten such defects in three compositions, r²SCAN's search was repeated with up to twice the starts and other random shakes. Of their 55 forms, 51 kept their energy within 0.05 eV. The other four differed by 0.3 to 0.5 eV (20 to 35% of r²SCAN's mean gap), two each way, so a search can miss a lower form. In cells four times as large, relaxed again in r²SCAN at the lower cutoff and with no new search, 55 formation energies moved by 0.13 eV, and 39 levels by 0.12 (root mean squares; both about 9% of that gap). Those of charged added O, of two holes and of two trapped electrons moved by up to 0.5. At the same structures, 16 r²SCAN levels differed in VASP by 0.04 eV, and 47 formation energies by 0.08 (root mean squares; 3 and 6% of that gap). From each method's conduction edge, 27 two-electron levels of added O, and of N, F or Cl in an O's place, lay on average 0.60 eV higher in r²SCAN than in the RPA with G₀W₀'s edge, and 0.42 higher in HSE06 (20 and 14% of G₀W₀'s gap). DD-PBE0's and HISS's differed from the RPA's by 2 and 4% of it (root mean squares). No energy or level of this defect in an amorphous film was compared with a measurement, so those and their trends with composition are unchecked. In crystals, the enthalpies of making Zn₃N₂, GaN and InN from their metals' oxides and N₂, with O₂ given off, were compared with measured ones, at 298 K and with r²SCAN's harmonic modes. HSE06's were 8% too low (0.39 eV for each N; a root mean square), which misses our bar of 0.2 eV, DD-PBE0's 8%, r²SCAN's 6% and HISS's 3%. HSE06's changes between metals were off by 22% of the measured changes, within our bar of 50%. In crystalline ZnO, the (0/−1) level's depth under the conduction edge was compared with a measured optical threshold. HSE06's was 45% too shallow (0.95 eV), which misses our bar of 0.3 eV, r²SCAN's 72%, DD-PBE0's 30% and HISS's 27%, though a threshold can overstate a level's depth. There HSE06 puts most of the neutral form's hole on N, as is observed. The level's change between oxides is unchecked. HSE06's gap of amorphous InGaZnO₄ is 21% under measured ones, and DD-PBE0's and HISS's are 8 to 9% over."], "members": [{"member": "In:Ga:Zn = 1:1:0, cooled at 10 K/ps", "note": "Over 16 of 16 sites, with a standard error of about 0.15.", "r²SCAN": -0.01, "HSE06": -0.24, "DD-PBE0": -0.18, "HISS": 0.08, "HSE06, relaxed": -0.25}, {"member": "In:Ga:Zn = 2:2:1, cooled at 10 K/ps", "note": "Over 13 of 16 sites, with a standard error of about 0.18.", "r²SCAN": 0.37, "HSE06": 0.14, "DD-PBE0": 0.21, "HISS": 0.5, "HSE06, relaxed": 0.12}, {"member": "In:Ga:Zn = 1:1:1, cooled at 10 K/ps", "note": "Over 31 of 32 sites, with a standard error of about 0.10.", "r²SCAN": 0.42, "HSE06": 0.14, "DD-PBE0": 0.19, "HISS": 0.41, "HSE06, relaxed": 0.14}, {"member": "In:Ga:Zn = 1:1:2, cooled at 30 K/ps", "note": "Over 15 of 16 sites, with a standard error of about 0.12.", "r²SCAN": 0.36, "HSE06": 0.03, "DD-PBE0": 0.08, "HISS": 0.3, "HSE06, relaxed": 0.04}, {"member": "In:Ga:Zn = 1:1:4, cooled at 10 K/ps", "note": "Over 12 of 12 sites, with a standard error of about 0.18.", "r²SCAN": 0.49, "HSE06": 0.19, "DD-PBE0": 0.23, "HISS": 0.48, "HSE06, relaxed": 0.18}], "agreement": {"margin": 0.26, "all methods": {"on_each_member's_sign": {"agree": 0, "disagree": 0, "too_close_to_tell": 5}, "on_each_pair's_order": {"agree": 3, "disagree": 0, "too_close_to_tell": 7}}, "HSE06 against r²SCAN": {"on_each_member's_sign": {"agree": 0, "disagree": 0, "too_close_to_tell": 5}, "on_each_pair's_order": {"agree": 4, "disagree": 0, "too_close_to_tell": 6}, "mean_difference": -0.274, "mean_absolute_difference_as_percent_of_the_mean_size": 83.0, "mean_absolute_difference_in_changes_between_members_as_percent_of_their_mean_size": null}, "DD-PBE0 against r²SCAN": {"on_each_member's_sign": {"agree": 0, "disagree": 0, "too_close_to_tell": 5}, "on_each_pair's_order": {"agree": 3, "disagree": 0, "too_close_to_tell": 7}, "mean_difference": -0.22, "mean_absolute_difference_as_percent_of_the_mean_size": 66.7, "mean_absolute_difference_in_changes_between_members_as_percent_of_their_mean_size": null}, "HISS against r²SCAN": {"on_each_member's_sign": {"agree": 4, "disagree": 0, "too_close_to_tell": 1}, "on_each_pair's_order": {"agree": 3, "disagree": 0, "too_close_to_tell": 7}, "mean_difference": 0.028, "mean_absolute_difference_as_percent_of_the_mean_size": 18.2, "mean_absolute_difference_in_changes_between_members_as_percent_of_their_mean_size": null}, "HSE06, relaxed against r²SCAN": {"on_each_member's_sign": {"agree": 0, "disagree": 0, "too_close_to_tell": 5}, "on_each_pair's_order": {"agree": 4, "disagree": 0, "too_close_to_tell": 6}, "mean_difference": -0.28, "mean_absolute_difference_as_percent_of_the_mean_size": 84.8, "mean_absolute_difference_in_changes_between_members_as_percent_of_their_mean_size": null}}}, {"quantity": "the mean over sites of the formation energy at charge +1, in eV", "methods_and_checks": ["Plane-wave PAW DFT in our DFT code, in periodic amorphous cells of about 72 metal atoms that a learned potential quenched and r²SCAN relaxed. r²SCAN found the structures, and the hybrids are single points there. DD-PBE0 has 1/ε∞ of exact exchange, and HISS is a double range-separated hybrid. Each site is an O that was chosen at random, apart from its cell's others. \"HSE06, relaxed\" is no single point, but has each structure converged again in HSE06. At each charge DFT relaxed starting structures about the site. Where a first round of those gave a form of the wanted sort, with an even number of electrons, a learned potential proposed more. The lowest form of that sort was taken, which needn't be the lowest in the cell. Where hops were searched, it then settled, step by step, into any lower minimum that it reaches with its charge kept, either over less than 0.2 eV or, if that minimum is no hop away, by a way no higher than its lowest hop. The film wasn't annealed about it. At −1 it's the ion N³⁻ at the chosen O's site, or within 2.5 Å of it. At 0 that N has one hole, and at +1 it's bonded to a neighbouring O, wherever the two then lie. A lone N with two holes, or one that is bonded to several O, wasn't searched. A single hole counts as trapped if two atoms have at least 0.45 of its spin in r²SCAN, by Hirshfeld's moments. r²SCAN tends to spread a hole, and to distort the film too little about it. It may find none where a hybrid would, and the hybrids' single points may bind one too weakly. That, or a missed form, would make the correlation energy U too low. A formation energy has the Fermi level at the same method's conduction edge, counts N from ½N₂ and O from ½O₂ at rest, and has Kumagai and Oba's correction for a charge's images. A level (q/q′) is the Fermi level at which those charges' lowest forms tie. Unless they say otherwise, levels are counted from the same method's conduction edge in the perfect cell, with its atoms at rest, so a positive one is in the band. The valence edge is that cell's highest filled level, and a level under it means that the holes would rather be in the band. Two charges' forms may lie at different places, and what is calculated from both then includes the energy of that move. A site that has no such form, as one that traps nothing, has no value. Two sites that lead to one form count once. The methods share their sites, so they can agree on a difference that is only the sites' scatter. At 30 sites of ten such defects in three compositions, r²SCAN's search was repeated with up to twice the starts and other random shakes. Of their 55 forms, 51 kept their energy within 0.05 eV. The other four differed by 0.3 to 0.5 eV (20 to 35% of r²SCAN's mean gap), two each way, so a search can miss a lower form. In cells four times as large, relaxed again in r²SCAN at the lower cutoff and with no new search, 55 formation energies moved by 0.13 eV, and 39 levels by 0.12 (root mean squares; both about 9% of that gap). Those of charged added O, of two holes and of two trapped electrons moved by up to 0.5. At the same structures, 16 r²SCAN levels differed in VASP by 0.04 eV, and 47 formation energies by 0.08 (root mean squares; 3 and 6% of that gap). From each method's conduction edge, 27 two-electron levels of added O, and of N, F or Cl in an O's place, lay on average 0.60 eV higher in r²SCAN than in the RPA with G₀W₀'s edge, and 0.42 higher in HSE06 (20 and 14% of G₀W₀'s gap). DD-PBE0's and HISS's differed from the RPA's by 2 and 4% of it (root mean squares). No energy or level of this defect in an amorphous film was compared with a measurement, so those and their trends with composition are unchecked. In crystals, the enthalpies of making Zn₃N₂, GaN and InN from their metals' oxides and N₂, with O₂ given off, were compared with measured ones, at 298 K and with r²SCAN's harmonic modes. HSE06's were 8% too low (0.39 eV for each N; a root mean square), which misses our bar of 0.2 eV, DD-PBE0's 8%, r²SCAN's 6% and HISS's 3%. HSE06's changes between metals were off by 22% of the measured changes, within our bar of 50%. In crystalline ZnO, the (0/−1) level's depth under the conduction edge was compared with a measured optical threshold. HSE06's was 45% too shallow (0.95 eV), which misses our bar of 0.3 eV, r²SCAN's 72%, DD-PBE0's 30% and HISS's 27%, though a threshold can overstate a level's depth. There HSE06 puts most of the neutral form's hole on N, as is observed. The level's change between oxides is unchecked. HSE06's gap of amorphous InGaZnO₄ is 21% under measured ones, and DD-PBE0's and HISS's are 8 to 9% over."], "members": [{"member": "In:Ga:Zn = 1:1:0, cooled at 10 K/ps", "note": "Over 16 of 16 sites, with a standard error of about 0.15.", "r²SCAN": 5.2, "HSE06": 5.3, "DD-PBE0": 5.73, "HISS": 5.92, "HSE06, relaxed": 5.33}, {"member": "In:Ga:Zn = 2:2:1, cooled at 10 K/ps", "note": "Over 15 of 16 sites, with a standard error of about 0.11.", "r²SCAN": 5.43, "HSE06": 5.56, "DD-PBE0": 6.02, "HISS": 6.23, "HSE06, relaxed": 5.59}, {"member": "In:Ga:Zn = 1:1:1, cooled at 10 K/ps", "note": "Over 31 of 32 sites, with a standard error of about 0.08.", "r²SCAN": 5.58, "HSE06": 5.72, "DD-PBE0": 6.16, "HISS": 6.35, "HSE06, relaxed": 5.74}, {"member": "In:Ga:Zn = 1:1:2, cooled at 30 K/ps", "note": "Over 16 of 16 sites, with a standard error of about 0.13.", "r²SCAN": 5.51, "HSE06": 5.72, "DD-PBE0": 6.19, "HISS": 6.4, "HSE06, relaxed": 5.73}, {"member": "In:Ga:Zn = 1:1:4, cooled at 10 K/ps", "note": "Over 12 of 12 sites, with a standard error of about 0.11.", "r²SCAN": 5.34, "HSE06": 5.52, "DD-PBE0": 5.95, "HISS": 6.14, "HSE06, relaxed": 5.53}], "agreement": {"margin": 0.21, "all methods": {"on_each_member's_sign": {"agree": 5, "disagree": 0}, "on_each_pair's_order": {"agree": 3, "disagree": 0, "too_close_to_tell": 7}}, "HSE06 against r²SCAN": {"on_each_member's_sign": {"agree": 5, "disagree": 0}, "on_each_pair's_order": {"agree": 3, "disagree": 0, "too_close_to_tell": 7}, "mean_difference": 0.152, "mean_absolute_difference_as_percent_of_the_mean_size": 2.8, "mean_absolute_difference_in_changes_between_members_as_percent_of_their_mean_size": null}, "DD-PBE0 against r²SCAN": {"on_each_member's_sign": {"agree": 5, "disagree": 0}, "on_each_pair's_order": {"agree": 3, "disagree": 0, "too_close_to_tell": 7}, "mean_difference": 0.598, "mean_absolute_difference_as_percent_of_the_mean_size": 11.0, "mean_absolute_difference_in_changes_between_members_as_percent_of_their_mean_size": null}, "HISS against r²SCAN": {"on_each_member's_sign": {"agree": 5, "disagree": 0}, "on_each_pair's_order": {"agree": 3, "disagree": 0, "too_close_to_tell": 7}, "mean_difference": 0.796, "mean_absolute_difference_as_percent_of_the_mean_size": 14.7, "mean_absolute_difference_in_changes_between_members_as_percent_of_their_mean_size": null}, "HSE06, relaxed against r²SCAN": {"on_each_member's_sign": {"agree": 5, "disagree": 0}, "on_each_pair's_order": {"agree": 3, "disagree": 0, "too_close_to_tell": 7}, "mean_difference": 0.172, "mean_absolute_difference_as_percent_of_the_mean_size": 3.2, "mean_absolute_difference_in_changes_between_members_as_percent_of_their_mean_size": null}}}, {"quantity": "the mean over sites of the formation energy at charge 0, in eV", "methods_and_checks": ["Plane-wave PAW DFT in our DFT code, in periodic amorphous cells of about 72 metal atoms that a learned potential quenched and r²SCAN relaxed. r²SCAN found the structures, and the hybrids are single points there. DD-PBE0 has 1/ε∞ of exact exchange, and HISS is a double range-separated hybrid. Each site is an O that was chosen at random, apart from its cell's others. \"HSE06, relaxed\" is no single point, but has each structure converged again in HSE06. At each charge DFT relaxed starting structures about the site. Where a first round of those gave a form of the wanted sort, with an even number of electrons, a learned potential proposed more. The lowest form of that sort was taken, which needn't be the lowest in the cell. Where hops were searched, it then settled, step by step, into any lower minimum that it reaches with its charge kept, either over less than 0.2 eV or, if that minimum is no hop away, by a way no higher than its lowest hop. The film wasn't annealed about it. At −1 it's the ion N³⁻ at the chosen O's site, or within 2.5 Å of it. At 0 that N has one hole, and at +1 it's bonded to a neighbouring O, wherever the two then lie. A lone N with two holes, or one that is bonded to several O, wasn't searched. A single hole counts as trapped if two atoms have at least 0.45 of its spin in r²SCAN, by Hirshfeld's moments. r²SCAN tends to spread a hole, and to distort the film too little about it. It may find none where a hybrid would, and the hybrids' single points may bind one too weakly. That, or a missed form, would make the correlation energy U too low. A formation energy has the Fermi level at the same method's conduction edge, counts N from ½N₂ and O from ½O₂ at rest, and has Kumagai and Oba's correction for a charge's images. A level (q/q′) is the Fermi level at which those charges' lowest forms tie. Unless they say otherwise, levels are counted from the same method's conduction edge in the perfect cell, with its atoms at rest, so a positive one is in the band. The valence edge is that cell's highest filled level, and a level under it means that the holes would rather be in the band. Two charges' forms may lie at different places, and what is calculated from both then includes the energy of that move. A site that has no such form, as one that traps nothing, has no value. Two sites that lead to one form count once. The methods share their sites, so they can agree on a difference that is only the sites' scatter. At 30 sites of ten such defects in three compositions, r²SCAN's search was repeated with up to twice the starts and other random shakes. Of their 55 forms, 51 kept their energy within 0.05 eV. The other four differed by 0.3 to 0.5 eV (20 to 35% of r²SCAN's mean gap), two each way, so a search can miss a lower form. In cells four times as large, relaxed again in r²SCAN at the lower cutoff and with no new search, 55 formation energies moved by 0.13 eV, and 39 levels by 0.12 (root mean squares; both about 9% of that gap). Those of charged added O, of two holes and of two trapped electrons moved by up to 0.5. At the same structures, 16 r²SCAN levels differed in VASP by 0.04 eV, and 47 formation energies by 0.08 (root mean squares; 3 and 6% of that gap). From each method's conduction edge, 27 two-electron levels of added O, and of N, F or Cl in an O's place, lay on average 0.60 eV higher in r²SCAN than in the RPA with G₀W₀'s edge, and 0.42 higher in HSE06 (20 and 14% of G₀W₀'s gap). DD-PBE0's and HISS's differed from the RPA's by 2 and 4% of it (root mean squares). No energy or level of this defect in an amorphous film was compared with a measurement, so those and their trends with composition are unchecked. In crystals, the enthalpies of making Zn₃N₂, GaN and InN from their metals' oxides and N₂, with O₂ given off, were compared with measured ones, at 298 K and with r²SCAN's harmonic modes. HSE06's were 8% too low (0.39 eV for each N; a root mean square), which misses our bar of 0.2 eV, DD-PBE0's 8%, r²SCAN's 6% and HISS's 3%. HSE06's changes between metals were off by 22% of the measured changes, within our bar of 50%. In crystalline ZnO, the (0/−1) level's depth under the conduction edge was compared with a measured optical threshold. HSE06's was 45% too shallow (0.95 eV), which misses our bar of 0.3 eV, r²SCAN's 72%, DD-PBE0's 30% and HISS's 27%, though a threshold can overstate a level's depth. There HSE06 puts most of the neutral form's hole on N, as is observed. The level's change between oxides is unchecked. HSE06's gap of amorphous InGaZnO₄ is 21% under measured ones, and DD-PBE0's and HISS's are 8 to 9% over."], "members": [{"member": "In:Ga:Zn = 1:1:0, cooled at 10 K/ps", "note": "Over 16 of 16 sites, with a standard error of about 0.04.", "r²SCAN": 4.63, "HSE06": 4.69, "DD-PBE0": 4.69, "HISS": 4.76, "HSE06, relaxed": 4.68}, {"member": "In:Ga:Zn = 2:2:1, cooled at 10 K/ps", "note": "Over 15 of 16 sites, with a standard error of about 0.05.", "r²SCAN": 4.63, "HSE06": 4.7, "DD-PBE0": 4.7, "HISS": 4.78, "HSE06, relaxed": 4.69}, {"member": "In:Ga:Zn = 1:1:1, cooled at 10 K/ps", "note": "Over 32 of 32 sites, with a standard error of about 0.04.", "r²SCAN": 4.62, "HSE06": 4.71, "DD-PBE0": 4.72, "HISS": 4.79, "HSE06, relaxed": 4.71}, {"member": "In:Ga:Zn = 1:1:2, cooled at 30 K/ps", "note": "Over 15 of 16 sites, with a standard error of about 0.05.", "r²SCAN": 4.52, "HSE06": 4.67, "DD-PBE0": 4.69, "HISS": 4.78, "HSE06, relaxed": 4.65}, {"member": "In:Ga:Zn = 1:1:4, cooled at 10 K/ps", "note": "Over 12 of 12 sites, with a standard error of about 0.05.", "r²SCAN": 4.5, "HSE06": 4.65, "DD-PBE0": 4.66, "HISS": 4.73, "HSE06, relaxed": 4.64}], "agreement": {"margin": 0.07, "all methods": {"on_each_member's_sign": {"agree": 5, "disagree": 0}, "on_each_pair's_order": {"agree": 0, "disagree": 0, "too_close_to_tell": 10}}, "HSE06 against r²SCAN": {"on_each_member's_sign": {"agree": 5, "disagree": 0}, "on_each_pair's_order": {"agree": 0, "disagree": 0, "too_close_to_tell": 10}, "mean_difference": 0.104, "mean_absolute_difference_as_percent_of_the_mean_size": 2.3, "mean_absolute_difference_in_changes_between_members_as_percent_of_their_mean_size": 70.3}, "DD-PBE0 against r²SCAN": {"on_each_member's_sign": {"agree": 5, "disagree": 0}, "on_each_pair's_order": {"agree": 0, "disagree": 0, "too_close_to_tell": 10}, "mean_difference": 0.112, "mean_absolute_difference_as_percent_of_the_mean_size": 2.4, "mean_absolute_difference_in_changes_between_members_as_percent_of_their_mean_size": 83.8}, "HISS against r²SCAN": {"on_each_member's_sign": {"agree": 5, "disagree": 0}, "on_each_pair's_order": {"agree": 0, "disagree": 0, "too_close_to_tell": 10}, "mean_difference": 0.188, "mean_absolute_difference_as_percent_of_the_mean_size": 4.1, "mean_absolute_difference_in_changes_between_members_as_percent_of_their_mean_size": 91.9}, "HSE06, relaxed against r²SCAN": {"on_each_member's_sign": {"agree": 5, "disagree": 0}, "on_each_pair's_order": {"agree": 0, "disagree": 0, "too_close_to_tell": 10}, "mean_difference": 0.094, "mean_absolute_difference_as_percent_of_the_mean_size": 2.1, "mean_absolute_difference_in_changes_between_members_as_percent_of_their_mean_size": 67.6}}}, {"quantity": "the mean over sites of the formation energy at charge −1, in eV", "methods_and_checks": ["Plane-wave PAW DFT in our DFT code, in periodic amorphous cells of about 72 metal atoms that a learned potential quenched and r²SCAN relaxed. r²SCAN found the structures, and the hybrids are single points there. DD-PBE0 has 1/ε∞ of exact exchange, and HISS is a double range-separated hybrid. Each site is an O that was chosen at random, apart from its cell's others. \"HSE06, relaxed\" is no single point, but has each structure converged again in HSE06. At each charge DFT relaxed starting structures about the site. Where a first round of those gave a form of the wanted sort, with an even number of electrons, a learned potential proposed more. The lowest form of that sort was taken, which needn't be the lowest in the cell. Where hops were searched, it then settled, step by step, into any lower minimum that it reaches with its charge kept, either over less than 0.2 eV or, if that minimum is no hop away, by a way no higher than its lowest hop. The film wasn't annealed about it. At −1 it's the ion N³⁻ at the chosen O's site, or within 2.5 Å of it. At 0 that N has one hole, and at +1 it's bonded to a neighbouring O, wherever the two then lie. A lone N with two holes, or one that is bonded to several O, wasn't searched. A single hole counts as trapped if two atoms have at least 0.45 of its spin in r²SCAN, by Hirshfeld's moments. r²SCAN tends to spread a hole, and to distort the film too little about it. It may find none where a hybrid would, and the hybrids' single points may bind one too weakly. That, or a missed form, would make the correlation energy U too low. A formation energy has the Fermi level at the same method's conduction edge, counts N from ½N₂ and O from ½O₂ at rest, and has Kumagai and Oba's correction for a charge's images. A level (q/q′) is the Fermi level at which those charges' lowest forms tie. Unless they say otherwise, levels are counted from the same method's conduction edge in the perfect cell, with its atoms at rest, so a positive one is in the band. The valence edge is that cell's highest filled level, and a level under it means that the holes would rather be in the band. Two charges' forms may lie at different places, and what is calculated from both then includes the energy of that move. A site that has no such form, as one that traps nothing, has no value. Two sites that lead to one form count once. The methods share their sites, so they can agree on a difference that is only the sites' scatter. At 30 sites of ten such defects in three compositions, r²SCAN's search was repeated with up to twice the starts and other random shakes. Of their 55 forms, 51 kept their energy within 0.05 eV. The other four differed by 0.3 to 0.5 eV (20 to 35% of r²SCAN's mean gap), two each way, so a search can miss a lower form. In cells four times as large, relaxed again in r²SCAN at the lower cutoff and with no new search, 55 formation energies moved by 0.13 eV, and 39 levels by 0.12 (root mean squares; both about 9% of that gap). Those of charged added O, of two holes and of two trapped electrons moved by up to 0.5. At the same structures, 16 r²SCAN levels differed in VASP by 0.04 eV, and 47 formation energies by 0.08 (root mean squares; 3 and 6% of that gap). From each method's conduction edge, 27 two-electron levels of added O, and of N, F or Cl in an O's place, lay on average 0.60 eV higher in r²SCAN than in the RPA with G₀W₀'s edge, and 0.42 higher in HSE06 (20 and 14% of G₀W₀'s gap). DD-PBE0's and HISS's differed from the RPA's by 2 and 4% of it (root mean squares). No energy or level of this defect in an amorphous film was compared with a measurement, so those and their trends with composition are unchecked. In crystals, the enthalpies of making Zn₃N₂, GaN and InN from their metals' oxides and N₂, with O₂ given off, were compared with measured ones, at 298 K and with r²SCAN's harmonic modes. HSE06's were 8% too low (0.39 eV for each N; a root mean square), which misses our bar of 0.2 eV, DD-PBE0's 8%, r²SCAN's 6% and HISS's 3%. HSE06's changes between metals were off by 22% of the measured changes, within our bar of 50%. In crystalline ZnO, the (0/−1) level's depth under the conduction edge was compared with a measured optical threshold. HSE06's was 45% too shallow (0.95 eV), which misses our bar of 0.3 eV, r²SCAN's 72%, DD-PBE0's 30% and HISS's 27%, though a threshold can overstate a level's depth. There HSE06 puts most of the neutral form's hole on N, as is observed. The level's change between oxides is unchecked. HSE06's gap of amorphous InGaZnO₄ is 21% under measured ones, and DD-PBE0's and HISS's are 8 to 9% over."], "members": [{"member": "In:Ga:Zn = 1:1:0, cooled at 10 K/ps", "note": "Over 16 of 16 sites, with a standard error of about 0.09.", "r²SCAN": 4.04, "HSE06": 3.83, "DD-PBE0": 3.47, "HISS": 3.68, "HSE06, relaxed": 3.79}, {"member": "In:Ga:Zn = 2:2:1, cooled at 10 K/ps", "note": "Over 15 of 16 sites, with a standard error of about 0.08.", "r²SCAN": 4.14, "HSE06": 3.91, "DD-PBE0": 3.53, "HISS": 3.75, "HSE06, relaxed": 3.86}, {"member": "In:Ga:Zn = 1:1:1, cooled at 10 K/ps", "note": "Over 32 of 32 sites, with a standard error of about 0.04.", "r²SCAN": 4.11, "HSE06": 3.87, "DD-PBE0": 3.49, "HISS": 3.67, "HSE06, relaxed": 3.83}, {"member": "In:Ga:Zn = 1:1:2, cooled at 30 K/ps", "note": "Over 16 of 16 sites, with a standard error of about 0.07.", "r²SCAN": 3.86, "HSE06": 3.63, "DD-PBE0": 3.25, "HISS": 3.47, "HSE06, relaxed": 3.6}, {"member": "In:Ga:Zn = 1:1:4, cooled at 10 K/ps", "note": "Over 12 of 12 sites, with a standard error of about 0.10.", "r²SCAN": 4.16, "HSE06": 3.95, "DD-PBE0": 3.6, "HISS": 3.8, "HSE06, relaxed": 3.92}], "agreement": {"margin": 0.14, "all methods": {"on_each_member's_sign": {"agree": 5, "disagree": 0}, "on_each_pair's_order": {"agree": 4, "disagree": 0, "too_close_to_tell": 6}}, "HSE06 against r²SCAN": {"on_each_member's_sign": {"agree": 5, "disagree": 0}, "on_each_pair's_order": {"agree": 4, "disagree": 0, "too_close_to_tell": 6}, "mean_difference": -0.224, "mean_absolute_difference_as_percent_of_the_mean_size": 5.5, "mean_absolute_difference_in_changes_between_members_as_percent_of_their_mean_size": 11.4}, "DD-PBE0 against r²SCAN": {"on_each_member's_sign": {"agree": 5, "disagree": 0}, "on_each_pair's_order": {"agree": 4, "disagree": 0, "too_close_to_tell": 6}, "mean_difference": -0.594, "mean_absolute_difference_as_percent_of_the_mean_size": 14.6, "mean_absolute_difference_in_changes_between_members_as_percent_of_their_mean_size": 22.9}, "HISS against r²SCAN": {"on_each_member's_sign": {"agree": 5, "disagree": 0}, "on_each_pair's_order": {"agree": 4, "disagree": 0, "too_close_to_tell": 6}, "mean_difference": -0.388, "mean_absolute_difference_as_percent_of_the_mean_size": 9.6, "mean_absolute_difference_in_changes_between_members_as_percent_of_their_mean_size": 27.1}, "HSE06, relaxed against r²SCAN": {"on_each_member's_sign": {"agree": 5, "disagree": 0}, "on_each_pair's_order": {"agree": 4, "disagree": 0, "too_close_to_tell": 6}, "mean_difference": -0.262, "mean_absolute_difference_as_percent_of_the_mean_size": 6.5, "mean_absolute_difference_in_changes_between_members_as_percent_of_their_mean_size": 15.7}}}, {"quantity": "the mean over sites of the energy of filling the same site's vacancy from ½N₂, from charge 0 to −1, with electrons at the conduction edge, in eV", "methods_and_checks": ["Plane-wave PAW DFT in our DFT code, in periodic amorphous cells of about 72 metal atoms that a learned potential quenched and r²SCAN relaxed. r²SCAN found the structures, and the hybrids are single points there. DD-PBE0 has 1/ε∞ of exact exchange, and HISS is a double range-separated hybrid. Each site is an O that was chosen at random, apart from its cell's others. \"HSE06, relaxed\" is no single point, but has each structure converged again in HSE06. At each charge DFT relaxed starting structures about the site. Where a first round of those gave a form of the wanted sort, with an even number of electrons, a learned potential proposed more. The lowest form of that sort was taken, which needn't be the lowest in the cell. Where hops were searched, it then settled, step by step, into any lower minimum that it reaches with its charge kept, either over less than 0.2 eV or, if that minimum is no hop away, by a way no higher than its lowest hop. The film wasn't annealed about it. At −1 it's the ion N³⁻ at the chosen O's site, or within 2.5 Å of it. At 0 that N has one hole, and at +1 it's bonded to a neighbouring O, wherever the two then lie. A lone N with two holes, or one that is bonded to several O, wasn't searched. A single hole counts as trapped if two atoms have at least 0.45 of its spin in r²SCAN, by Hirshfeld's moments. r²SCAN tends to spread a hole, and to distort the film too little about it. It may find none where a hybrid would, and the hybrids' single points may bind one too weakly. That, or a missed form, would make the correlation energy U too low. A formation energy has the Fermi level at the same method's conduction edge, counts N from ½N₂ and O from ½O₂ at rest, and has Kumagai and Oba's correction for a charge's images. A level (q/q′) is the Fermi level at which those charges' lowest forms tie. Unless they say otherwise, levels are counted from the same method's conduction edge in the perfect cell, with its atoms at rest, so a positive one is in the band. The valence edge is that cell's highest filled level, and a level under it means that the holes would rather be in the band. Two charges' forms may lie at different places, and what is calculated from both then includes the energy of that move. A site that has no such form, as one that traps nothing, has no value. Two sites that lead to one form count once. The methods share their sites, so they can agree on a difference that is only the sites' scatter. At 30 sites of ten such defects in three compositions, r²SCAN's search was repeated with up to twice the starts and other random shakes. Of their 55 forms, 51 kept their energy within 0.05 eV. The other four differed by 0.3 to 0.5 eV (20 to 35% of r²SCAN's mean gap), two each way, so a search can miss a lower form. In cells four times as large, relaxed again in r²SCAN at the lower cutoff and with no new search, 55 formation energies moved by 0.13 eV, and 39 levels by 0.12 (root mean squares; both about 9% of that gap). Those of charged added O, of two holes and of two trapped electrons moved by up to 0.5. At the same structures, 16 r²SCAN levels differed in VASP by 0.04 eV, and 47 formation energies by 0.08 (root mean squares; 3 and 6% of that gap). From each method's conduction edge, 27 two-electron levels of added O, and of N, F or Cl in an O's place, lay on average 0.60 eV higher in r²SCAN than in the RPA with G₀W₀'s edge, and 0.42 higher in HSE06 (20 and 14% of G₀W₀'s gap). DD-PBE0's and HISS's differed from the RPA's by 2 and 4% of it (root mean squares). No energy or level of this defect in an amorphous film was compared with a measurement, so those and their trends with composition are unchecked. In crystals, the enthalpies of making Zn₃N₂, GaN and InN from their metals' oxides and N₂, with O₂ given off, were compared with measured ones, at 298 K and with r²SCAN's harmonic modes. HSE06's were 8% too low (0.39 eV for each N; a root mean square), which misses our bar of 0.2 eV, DD-PBE0's 8%, r²SCAN's 6% and HISS's 3%. HSE06's changes between metals were off by 22% of the measured changes, within our bar of 50%. In crystalline ZnO, the (0/−1) level's depth under the conduction edge was compared with a measured optical threshold. HSE06's was 45% too shallow (0.95 eV), which misses our bar of 0.3 eV, r²SCAN's 72%, DD-PBE0's 30% and HISS's 27%, though a threshold can overstate a level's depth. There HSE06 puts most of the neutral form's hole on N, as is observed. The level's change between oxides is unchecked. HSE06's gap of amorphous InGaZnO₄ is 21% under measured ones, and DD-PBE0's and HISS's are 8 to 9% over."], "members": [{"member": "In:Ga:Zn = 1:1:0, cooled at 10 K/ps", "note": "Over 13 of 16 sites, with a standard error of about 0.16.", "r²SCAN": 0.4, "HSE06": 0.35, "DD-PBE0": -0.09, "HISS": -0.32, "HSE06, relaxed": 0.31}, {"member": "In:Ga:Zn = 1:1:1, cooled at 10 K/ps", "note": "Over 30 of 32 sites, with a standard error of about 0.08.", "r²SCAN": 0.33, "HSE06": 0.27, "DD-PBE0": -0.17, "HISS": -0.36, "HSE06, relaxed": 0.24}, {"member": "In:Ga:Zn = 1:1:2, cooled at 30 K/ps", "note": "Over 13 of 16 sites, with a standard error of about 0.14.", "r²SCAN": 0.35, "HSE06": 0.27, "DD-PBE0": -0.19, "HISS": -0.38, "HSE06, relaxed": 0.24}, {"member": "In:Ga:Zn = 1:1:4, cooled at 10 K/ps", "note": "Over 9 of 12 sites, with a standard error of about 0.20. Those that have it needn't be typical.", "r²SCAN": 0.44, "HSE06": 0.39, "DD-PBE0": -0.04, "HISS": -0.26, "HSE06, relaxed": 0.36}], "agreement": {"margin": 0.28, "all methods": {"on_each_member's_sign": {"agree": 0, "disagree": 3, "too_close_to_tell": 1}, "on_each_pair's_order": {"agree": 0, "disagree": 0, "too_close_to_tell": 6}}, "HSE06 against r²SCAN": {"on_each_member's_sign": {"agree": 2, "disagree": 0, "too_close_to_tell": 2}, "on_each_pair's_order": {"agree": 0, "disagree": 0, "too_close_to_tell": 6}, "mean_difference": -0.06, "mean_absolute_difference_as_percent_of_the_mean_size": 15.8, "mean_absolute_difference_in_changes_between_members_as_percent_of_their_mean_size": null}, "DD-PBE0 against r²SCAN": {"on_each_member's_sign": {"agree": 0, "disagree": 0, "too_close_to_tell": 4}, "on_each_pair's_order": {"agree": 0, "disagree": 0, "too_close_to_tell": 6}, "mean_difference": -0.502, "mean_absolute_difference_as_percent_of_the_mean_size": 132.2, "mean_absolute_difference_in_changes_between_members_as_percent_of_their_mean_size": null}, "HISS against r²SCAN": {"on_each_member's_sign": {"agree": 0, "disagree": 3, "too_close_to_tell": 1}, "on_each_pair's_order": {"agree": 0, "disagree": 0, "too_close_to_tell": 6}, "mean_difference": -0.71, "mean_absolute_difference_as_percent_of_the_mean_size": 186.8, "mean_absolute_difference_in_changes_between_members_as_percent_of_their_mean_size": null}, "HSE06, relaxed against r²SCAN": {"on_each_member's_sign": {"agree": 2, "disagree": 0, "too_close_to_tell": 2}, "on_each_pair's_order": {"agree": 0, "disagree": 0, "too_close_to_tell": 6}, "mean_difference": -0.0925, "mean_absolute_difference_as_percent_of_the_mean_size": 24.3, "mean_absolute_difference_in_changes_between_members_as_percent_of_their_mean_size": null}}}, {"quantity": "the mean over sites of the energy of filling the same site's vacancy from ½N₂, from charge +2 to −1, with electrons at the conduction edge, in eV", "methods_and_checks": ["Plane-wave PAW DFT in our DFT code, in periodic amorphous cells of about 72 metal atoms that a learned potential quenched and r²SCAN relaxed. r²SCAN found the structures, and the hybrids are single points there. DD-PBE0 has 1/ε∞ of exact exchange, and HISS is a double range-separated hybrid. Each site is an O that was chosen at random, apart from its cell's others. \"HSE06, relaxed\" is no single point, but has each structure converged again in HSE06. At each charge DFT relaxed starting structures about the site. Where a first round of those gave a form of the wanted sort, with an even number of electrons, a learned potential proposed more. The lowest form of that sort was taken, which needn't be the lowest in the cell. Where hops were searched, it then settled, step by step, into any lower minimum that it reaches with its charge kept, either over less than 0.2 eV or, if that minimum is no hop away, by a way no higher than its lowest hop. The film wasn't annealed about it. At −1 it's the ion N³⁻ at the chosen O's site, or within 2.5 Å of it. At 0 that N has one hole, and at +1 it's bonded to a neighbouring O, wherever the two then lie. A lone N with two holes, or one that is bonded to several O, wasn't searched. A single hole counts as trapped if two atoms have at least 0.45 of its spin in r²SCAN, by Hirshfeld's moments. r²SCAN tends to spread a hole, and to distort the film too little about it. It may find none where a hybrid would, and the hybrids' single points may bind one too weakly. That, or a missed form, would make the correlation energy U too low. A formation energy has the Fermi level at the same method's conduction edge, counts N from ½N₂ and O from ½O₂ at rest, and has Kumagai and Oba's correction for a charge's images. A level (q/q′) is the Fermi level at which those charges' lowest forms tie. Unless they say otherwise, levels are counted from the same method's conduction edge in the perfect cell, with its atoms at rest, so a positive one is in the band. The valence edge is that cell's highest filled level, and a level under it means that the holes would rather be in the band. Two charges' forms may lie at different places, and what is calculated from both then includes the energy of that move. A site that has no such form, as one that traps nothing, has no value. Two sites that lead to one form count once. The methods share their sites, so they can agree on a difference that is only the sites' scatter. At 30 sites of ten such defects in three compositions, r²SCAN's search was repeated with up to twice the starts and other random shakes. Of their 55 forms, 51 kept their energy within 0.05 eV. The other four differed by 0.3 to 0.5 eV (20 to 35% of r²SCAN's mean gap), two each way, so a search can miss a lower form. In cells four times as large, relaxed again in r²SCAN at the lower cutoff and with no new search, 55 formation energies moved by 0.13 eV, and 39 levels by 0.12 (root mean squares; both about 9% of that gap). Those of charged added O, of two holes and of two trapped electrons moved by up to 0.5. At the same structures, 16 r²SCAN levels differed in VASP by 0.04 eV, and 47 formation energies by 0.08 (root mean squares; 3 and 6% of that gap). From each method's conduction edge, 27 two-electron levels of added O, and of N, F or Cl in an O's place, lay on average 0.60 eV higher in r²SCAN than in the RPA with G₀W₀'s edge, and 0.42 higher in HSE06 (20 and 14% of G₀W₀'s gap). DD-PBE0's and HISS's differed from the RPA's by 2 and 4% of it (root mean squares). No energy or level of this defect in an amorphous film was compared with a measurement, so those and their trends with composition are unchecked. In crystals, the enthalpies of making Zn₃N₂, GaN and InN from their metals' oxides and N₂, with O₂ given off, were compared with measured ones, at 298 K and with r²SCAN's harmonic modes. HSE06's were 8% too low (0.39 eV for each N; a root mean square), which misses our bar of 0.2 eV, DD-PBE0's 8%, r²SCAN's 6% and HISS's 3%. HSE06's changes between metals were off by 22% of the measured changes, within our bar of 50%. In crystalline ZnO, the (0/−1) level's depth under the conduction edge was compared with a measured optical threshold. HSE06's was 45% too shallow (0.95 eV), which misses our bar of 0.3 eV, r²SCAN's 72%, DD-PBE0's 30% and HISS's 27%, though a threshold can overstate a level's depth. There HSE06 puts most of the neutral form's hole on N, as is observed. The level's change between oxides is unchecked. HSE06's gap of amorphous InGaZnO₄ is 21% under measured ones, and DD-PBE0's and HISS's are 8 to 9% over."], "members": [{"member": "In:Ga:Zn = 1:1:0, cooled at 10 K/ps", "note": "Over 13 of 16 sites, with a standard error of about 0.28.", "r²SCAN": 0.66, "HSE06": 0.23, "DD-PBE0": -0.99, "HISS": -1.07, "HSE06, relaxed": 0.11}, {"member": "In:Ga:Zn = 1:1:1, cooled at 10 K/ps", "note": "Over 29 of 32 sites, with a standard error of about 0.12.", "r²SCAN": 0.64, "HSE06": 0.17, "DD-PBE0": -1.06, "HISS": -1.1, "HSE06, relaxed": 0.07}, {"member": "In:Ga:Zn = 1:1:2, cooled at 30 K/ps", "note": "Over 13 of 16 sites, with a standard error of about 0.16.", "r²SCAN": 0.33, "HSE06": -0.18, "DD-PBE0": -1.46, "HISS": -1.43, "HSE06, relaxed": -0.26}, {"member": "In:Ga:Zn = 1:1:4, cooled at 10 K/ps", "note": "Over 9 of 12 sites, with a standard error of about 0.17. Those that have it needn't be typical.", "r²SCAN": 0.45, "HSE06": -0.07, "DD-PBE0": -1.25, "HISS": -1.31, "HSE06, relaxed": -0.15}], "agreement": {"margin": 0.39, "all methods": {"on_each_member's_sign": {"agree": 0, "disagree": 3, "too_close_to_tell": 1}, "on_each_pair's_order": {"agree": 0, "disagree": 0, "too_close_to_tell": 6}}, "HSE06 against r²SCAN": {"on_each_member's_sign": {"agree": 0, "disagree": 0, "too_close_to_tell": 4}, "on_each_pair's_order": {"agree": 0, "disagree": 0, "too_close_to_tell": 6}, "mean_difference": -0.483, "mean_absolute_difference_as_percent_of_the_mean_size": 92.8, "mean_absolute_difference_in_changes_between_members_as_percent_of_their_mean_size": null}, "DD-PBE0 against r²SCAN": {"on_each_member's_sign": {"agree": 0, "disagree": 3, "too_close_to_tell": 1}, "on_each_pair's_order": {"agree": 0, "disagree": 0, "too_close_to_tell": 6}, "mean_difference": -1.71, "mean_absolute_difference_as_percent_of_the_mean_size": 328.8, "mean_absolute_difference_in_changes_between_members_as_percent_of_their_mean_size": null}, "HISS against r²SCAN": {"on_each_member's_sign": {"agree": 0, "disagree": 3, "too_close_to_tell": 1}, "on_each_pair's_order": {"agree": 0, "disagree": 0, "too_close_to_tell": 6}, "mean_difference": -1.75, "mean_absolute_difference_as_percent_of_the_mean_size": 336.1, "mean_absolute_difference_in_changes_between_members_as_percent_of_their_mean_size": null}, "HSE06, relaxed against r²SCAN": {"on_each_member's_sign": {"agree": 0, "disagree": 0, "too_close_to_tell": 4}, "on_each_pair's_order": {"agree": 0, "disagree": 0, "too_close_to_tell": 6}, "mean_difference": -0.578, "mean_absolute_difference_as_percent_of_the_mean_size": 111.1, "mean_absolute_difference_in_changes_between_members_as_percent_of_their_mean_size": null}}}]}